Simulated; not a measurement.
{"formula": "Ti8CN7", "space_group": "Fm-3m", "property": "surface energy and work function", "of": {"face": "(3 1 1)", "terminations": ["N (out of CN3), with half a plane of Ti at 0.65 Å, 3 N (out of 4 N) at 1.28 Å and 4 Ti at 1.92 Å beneath it as cut", "N (out of 4 N), with half a plane of Ti at 0.65 Å, CN2 (out of CN3) at 1.28 Å and 4 Ti at 1.92 Å beneath it as cut"]}, "method": {"name": "r²SCAN on a slab", "program": "dft", "known_error": "In our r²SCAN tests, work functions were 0.2 eV too low on average and up to 0.7 (37 faces of 16 crystals), and five elements' mean surface energies within 21% of measurement; compounds' are untested."}, "notes": ["The surface stress is rough: in our test on one face of a metal, it went from 0.8 to 1.9 N/m with the mesh and the thickness.", "The cut isn't flat, but goes round some atoms.", "The cut breaks 46.9 Ti–Ti (2.97 to 3.03 Å), 31.8 Ti–N (2.12 to 2.14 Å) and 1.7 Ti–C (2.10 Å) bonds per nm², for the two new faces together.", "The slab's two sides differ, so its energy and stress are their means, and any pair of numbers is in the order of the terminations.", "The slab is bare and stoichiometric. A learned potential (PET-OMat) chose its cut and starting positions, from which r²SCAN relaxed it, with its middle held. A reconstruction may have been missed, and no other thickness was tried."], "structure": {"cell": {"a": 8.488}, "sites": [["Ti", "8c", 0.25, 0.25, 0.25], ["Ti", "24e", 0.2475, 0, 0], ["C", "4a", 0, 0, 0], ["N", "4b", 0.5, 0.5, 0.5], ["N", "24d", 0, 0.25, 0.25]], "relaxed_in": "r²SCAN", "starting_structure": "an ordered model of a disordered alloy, made by putting other elements into a structure from the Materials Project or the Crystallography Open Database and relaxing it with the learned potential PET-OMat", "slab": {"atoms": 64, "thickness_A": 10.2, "surface_cell": {"a": 6.0, "b": 10.4, "gamma": 106.8}}}, "values": {"mean_surface_energy_J_per_m2": 2.5, "work_function_eV": [3.77, 3.83], "mean_tensile_surface_stress_averaged_over_directions_N_per_m": 1.6, "outer_atoms_move_out_from_slab_middle_A": [{"N": -0.13}, {"N": -0.16}]}, "ground_state": {"method": "r²SCAN", "program": "dft", "energy_above_hull_meV_per_atom": 1, "magnetic_order": "none"}, "notes_on_the_results": {"notes": ["Another cut of this face gives 2.73 J/m², as the mean of its two sides."]}, "run_times": {"this_property": ["The learned potential PET-OMat, first guess at the structure, which DFT may not use (16 atoms): 8 s on 4 vCPUs (Intel Xeon).", "The learned potential PET-OMat, screening and relaxations of candidate slabs, 4 runs: from 31 s (at most 112 atoms, 1 face) to 67 s (at most 200 atoms, 1 face) on 16 vCPUs, summing to 3.4 min.", "r²SCAN relaxation in a fixed cell, 4 runs (cell with vacuum): from 32 s (48 atoms, 36 k-points, 4 steps) to 3.2 min (64 atoms, 24 k-points, 5 steps) on 16 vCPUs, summing to 7.1 min.", "r²SCAN single point, 4 runs (cell with vacuum): from 26 s (48 atoms, 81 k-points) to 2.7 min (64 atoms, 54 k-points) on 16 vCPUs (AMD EPYC), summing to 6.7 min.", "r²SCAN single point, 3 runs (16 atoms): from 81 s (1,134 k-points) to 2.8 min (1,404 k-points) on 4 vCPUs (AMD EPYC), summing to 5.6 min.", "Together these used 5.0 vCPU-hours.", "These runs were for 4 cuts of its faces together."]}}